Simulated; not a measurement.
{"formula": "ScPdSb", "space_group": "F-43m", "property": "Pockels effect", "method": {"name": "r²SCAN perturbation theory for χ⁽²⁾, the Raman tensors, the Born charges and the vibrations at Γ, in a clamped cell at 0 K and at low optical frequency", "program": "The DFT code, with our own scripts for combining those by Veithen, Gonze and Ghosez's formula", "known_error": "In our tests on three crystals whose gaps in r²SCAN are under 1.5 eV, CdSe's r was 0.9 times the measured one, GaAs's 1.4 times, and CuCl's had the wrong sign."}, "notes": ["r is in Voigt's notation, with x, y and z along a, b and c. Symmetry gives the entries that aren't listed, and all change sign in the inverted crystal.", "Each largest value is over all polarisations of the light and directions of the field. The field's sense, which isn't given, is the one that makes r positive, and its parts' signs follow that.", "A field E changes the refractive index n by −n³rE/2.", "A direction in square brackets is a lattice vector's.", "The values leave out spin–orbit coupling."], "caution": "The crystal's structure or ground state is in some doubt; see the notes after the results.", "structure": {"cell": {"a": 6.342}, "sites": [["Sc", "4a", 0, 0, 0], ["Pd", "4c", 0.25, 0.25, 0.25], ["Sb", "4b", 0.5, 0.5, 0.5]], "relaxed_in": "r²SCAN", "starting_structure": "a calculated one from the Materials Project"}, "values": {"largest_r_pm_per_V": 2.85, "largest_n3r_pm_per_V": 186, "largest_n3r_over_the_permittivity_along_the_field_pm_per_V": 9.6, "of_the_largest_r": {"light_polarised": "along [111]", "field": "along [111]", "electrons_part_pm_per_V": 3.8, "ions_part_pm_per_V": -0.95, "clamped_permittivity_along_the_field": 19.4, "vibrations_that_give_most": [{"frequency_cm-1": 213, "part_pm_per_V": -0.48, "kinetic_energy": "83% on Sc and 11% on Pd"}, {"frequency_cm-1": 168, "part_pm_per_V": -0.47, "kinetic_energy": "50% on Pd and 50% on Sb"}]}, "r_pm_per_V": {"r41": 2.47}, "electrons_parts_pm_per_V": {"r41": 3.29}, "ions_parts_pm_per_V": {"r41": -0.82}, "refractive_index": 4.026}, "ground_state": {"method": "r²SCAN", "program": "dft", "energy_above_hull_meV_per_atom": 0, "magnetic_order": "none"}, "notes_on_the_results": {"notes": ["The electrons' response keeps r²SCAN's own gap, which is about 0.4 eV on its k-mesh, though a mesh can miss the band edges. The cell is clamped, as above its acoustic resonances, so the part that a piezoelectric strain adds is left out.", "The product n³r is largest for about the same light and field as r.", "The ratio of n³r to the clamped permittivity along the field is largest for about the same light and field as r.", "The remaining notes are on the crystal's structure and ground state.", "Without spin–orbit coupling, a narrow gap in r²SCAN of a compound of Sb, Te, Hg or Tl can be too wide as well as too narrow."]}, "run_times": {"this_property": ["r²SCAN DFPT Raman tensors and χ⁽²⁾ with their ground state (3 atoms, 5×5×5 k-mesh, 11×11×11 k-mesh for the density and further k-points of its own for the field's response): 58 s on 16 vCPUs (AMD EPYC).", "r²SCAN DFPT Γ-point phonons, permittivity and Born charges with their ground state (3 atoms, 7×7×7 k-mesh, 7×7×7 k-mesh for the density and further k-points of its own for the field's response): 25 s on 4 vCPUs (AMD EPYC).", "Together these used 17 vCPU-minutes."]}}